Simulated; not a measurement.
{"formula": "Ca3AgIn3", "space_group": "C2/m", "property": "relaxed structure and formation energy", "method": {"name": "r²SCAN", "program": "dft", "known_error": "On alloys and other crystals with few anions or none in our tests, it missed measured formation enthalpies by 0.05 eV per atom and volumes by 1.5% on average. Its competing phases and elements may have used any of our builds. Put on one zero, their energies agreed within 0.13 meV per atom in nine of ten, but about one magnetic run in fifty ended in another state."}, "notes": ["A learned potential took the relaxation's first steps, and DFT finished it. No distortion of lower symmetry was looked for, except any that an order of spins or orbitals brings, so the crystal may be unstable against one.", "The hull is built from a list of measured and predicted phases of these elements, in the same method. Most of those were relaxed by a learned potential and then loosely by DFT, which in a few left the potential's cell as it was.", "In our tests the cohesive energies of 22 transition metals missed by 0.4 eV per atom on average, and a compound carries its elements' errors in proportion.", "The states at the Fermi level are averaged over about 0.1 eV.", "A label such as Ca1 counts that element's sites, in the structure's order.", "The formation energy is relative to fcc Ca, fcc Ag and tetragonal In.", "Our list of phases has no other structure of this formula, so none was compared."], "values": {"formation_energy_eV_per_atom": -0.487, "energy_above_hull_meV_per_atom": 43, "cohesive_energy_eV_per_atom": 2.82, "band_gap_eV": 0.0, "states_at_fermi_level_per_eV_per_atom": 0.47, "unenhanced_sommerfeld_coefficient_mJ_per_K2_per_mol_of_atoms": 1.11, "density_g_per_cm3": 4.83, "volume_Å3_per_atom": 28.11, "magnetic_order": "none", "dimensions_of_bonding": 3, "is_polar": false, "nearest_neighbours_Å": {"Ag–In": 2.78, "In–In": 2.99, "Ca–Ag": 3.2, "Ca–In": 3.27}, "neighbours": {"Ca1": "3 Ag (2 at 3.20 and 1 at 3.49 Å), 7 In at 3.27 to 3.81 Å and 6 Ca at 4.04 to 4.20 Å", "Ca2": "7 In at 3.27 to 3.37 Å and 4 Ca (2 at 4.01 and 2 at 4.08 Å)", "Ca3": "2 Ag at 3.22 Å, 6 In at 3.31 to 3.68 Å and 5 Ca (2 at 4.04, 1 at 4.06 and 2 at 4.08 Å)", "Ag": "4 In (2 at 2.78, 1 at 2.88 and 1 at 3.00 Å) and 5 Ca (2 at 3.20, 2 at 3.22 and 1 at 3.49 Å)", "In1": "3 Ag (2 at 2.78 and 1 at 3.00 Å), 5 Ca (2 at 3.36, 2 at 3.43 and 1 at 3.68 Å) and 3 In (1 at 3.37 and 2 at 3.62 Å)", "In2": "2 In at 2.99 and 3.01 Å and 7 Ca at 3.27 to 3.37 Å", "In3": "1 Ag at 2.88 Å, 1 In at 2.99 Å and 7 Ca at 3.27 to 3.34 Å"}, "lowest_mixture_of_other_formulas": [{"formula": "CaIn", "space_group": "I4/mmm", "share_of_atoms": 0.571, "formation_energy_eV_per_atom": -0.586, "structure_is_from": "the Materials Project"}, {"formula": "CaAgIn", "space_group": "Pnma", "share_of_atoms": 0.429, "formation_energy_eV_per_atom": -0.455, "structure_is_by_analogy": true}], "energy_above_that_mixture_meV_per_atom": 43}, "structure": {"cell": {"a": 11.814, "b": 4.202, "c": 16.565, "beta": 106.85}, "sites": [["Ca", "4i", 0.0146, 0, 0.3788], ["Ca", "4i", 0.117, 0, 0.9236], ["Ca", "4i", 0.2383, 0, 0.2329], ["Ag", "4i", 0.2824, 0, 0.625], ["In", "4i", 0.3512, 0, 0.4645], ["In", "4i", 0.3934, 0, 0.9234], ["In", "4i", 0.484, 0, 0.7725]], "relaxed_in": "r²SCAN", "before_relaxation": {"source": "a calculated one from the Alexandria database", "space_group": "C2/m", "cell": {"a": 11.73, "b": 4.39, "c": 16.401, "beta": 107.49}, "sites": [["Ca", "4i", 0.0199, 0, 0.3807], ["Ca", "4i", 0.1141, 0, 0.9236], ["Ca", "4i", 0.2382, 0, 0.2332], ["Ag", "4i", 0.2764, 0, 0.6222], ["In", "4i", 0.3552, 0, 0.4629], ["In", "4i", 0.3916, 0, 0.9233], ["In", "4i", 0.483, 0, 0.7707]]}}, "notes_on_the_results": {"notes": ["No lower state came from starting with parallel or opposed spins."]}, "run_times": {"relaxation_and_ground_state": ["The learned potential PET-MAD, first guess at the structure, which DFT may not use (14 atoms): 15 s on 4 vCPUs (AMD EPYC).", "r²SCAN single point, 3 runs (14 atoms): from 12 s (90 k-points, light settings) to 33 s (96 k-points, light settings) on 4 vCPUs, summing to 67 s.", "r²SCAN single point, 9 runs: from 9 s (14 atoms, 90 k-points, spin-polarised, light settings) to 42 s (28 atoms, 48 k-points, spin-polarised, light settings) on 16 vCPUs, summing to 2.5 min.", "r²SCAN relaxation, 2 runs (14 atoms, 120 k-points): 12 s (2 steps) and 22 s (8 steps) on 16 vCPUs.", "r²SCAN single point with band energies (14 atoms, 120 k-points, bands at 168 k-points): 48 s on 16 vCPUs (Intel Xeon).", "Together these used 68 vCPU-minutes."]}}